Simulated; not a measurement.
{"formula": "YAlO3", "space_group": "P6_3/mmc", "property": "relaxed structure and ground state", "method": {"name": "PBEsol", "program": "dft", "in_general": "The crystal is relaxed with density functional theory in a plane-wave PAW code, using PBEsol, a GGA functional, with spin. DFT starts from a learned potential's guess (PET-MAD or PET-OMat) where that lies near the starting structure, and from the starting structure too where the guess goes far. A few collinear magnetic orders are tried wherever a moment survives, and the relaxation keeps the starting symmetry unless such an order lowers it. All this is at 0 K, for perfectly ordered crystals, without zero-point energy, spin–orbit coupling, a Hubbard U or long-range dispersion forces.", "caveats": ["This hexagonal YAlO₃ follows an early report. A later study finds that compound to hold carbonate."]}, "values": {"volume_Å3_per_atom": 11.67, "density_g_per_cm3": 4.66, "formation_energy_eV_per_atom": -3.316, "band_gap_eV": 3.61, "least_direct_gap_eV": 3.94, "magnetic_order": "none"}, "structure": {"cell": {"a": 3.447, "c": 11.343}, "sites": [["Y", "2a", 0, 0, 0], ["Al", "2c", "1/3", "2/3", 0.25], ["O", "2b", 0, 0, 0.25], ["O", "4f", "1/3", "2/3", 0.0908]], "relaxed_in": "PBEsol", "starting_structure": "a calculated one from the Materials Project", "before_relaxation": {"space_group": "P6_3/mmc", "cell": {"a": 3.489, "c": 11.484}, "sites": [["Y", "2a", 0, 0, 0], ["Al", "2c", "1/3", "2/3", 0.25], ["O", "2b", 0, 0, 0.25], ["O", "4f", "1/3", "2/3", 0.0917]]}}, "notes_on_the_results": {"notes": ["Relaxed YAlO₃: space group P6_3/mmc, 10 atoms in the primitive cell, 11.67 Å³ per atom, 4.66 g/cm³", "Neighbours: Y has 8 O (6 at 2.24 and 2 at 2.84 Å). Al has 5 O (2 at 1.81 and 3 at 1.99 Å) [AlO₅ trigonal bipyramid]. O1 has 3 Al at 1.99 Å and 2 Y at 2.84 Å. O2 has 1 Al at 1.81 Å and 3 Y at 2.24 Å. The shortest Y–Y distance is 3.45 Å, Al–Al 3.45 Å and Y–Al 3.46 Å.", "Formation energy: −3.316 eV per atom, from hcp Y (space group P6_3/mmc), fcc Al (space group Fm-3m) and O₂ molecules.", "Magnetism: no moments survive from a start with parallel spins.", "Band gap (PBEsol): 3.61 eV, indirect, from K to Γ. The least direct gap is 3.94 eV, at Γ."]}, "run_times": {"this_calculation": ["The learned potential PET-MAD, first guess at the structure, which DFT may not use (10 atoms): 9 s on 4 vCPUs (Intel Xeon).", "PBEsol single point, 2 runs (10 atoms): 5 s (98 k-points, spin-polarised) and 7 s (484 k-points) on 4 vCPUs (AMD EPYC).", "PBEsol relaxation (10 atoms, 98 k-points, 6 steps): 10 s on 4 vCPUs (Intel Xeon).", "PBEsol single point with band energies, 2 runs (10 atoms, 98 k-points): 5 s (bands at 6 k-points) and 8 s (bands at 58 k-points) on 4 vCPUs (AMD EPYC).", "Together these used 2.9 vCPU-minutes."]}}